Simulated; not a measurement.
{"material": "amorphous Si₇₃Mg₁₅Y₁₂ oxide", "family": "silicate glasses and oxynitrides", "design": {"base": "Si", "second": "Y", "second_percent": 12, "third": "Mg", "third_percent": 15, "fourth": null, "fourth_percent": 0, "nitrogen": 0}, "nominal_atomic_percent": {"Mg": 5.38, "O": 64.16, "Si": 26.16, "Y": 4.3}, "method": "One cell of this glass, which learned potentials quenched from the melt and DFT then relaxed. One cell's values scatter about the glass's. Springs kept the hot anions from pairing. So fast a quench leaves more disorder than a real glass has, and the composition may really crystallise or unmix. VASP then calculated the cells in r²SCAN+rVV10 at one k-point, without spin. A cell counts as relaxed if no force is over 0.15 eV/Å. A learned potential proposes how the ions follow a strain or a field, and directions in which it slides are pinned. That can leave one cell's modulus a fifth too high. The moduli are Voigt's averages, an upper bound. Neighbours are counted within 1.32 times the cation's usual distance to its three nearest anions, and their means are over the cations. The mean bond length averages each kind of bond's median. The formation energy is from the elements' crystals and molecules, whose runs had their own cutoff and k-meshes, with no correction. The electrons' responses are plain r²SCAN's. The spectrum is of independent electrons on a finer mesh, with the empty bands raised by HSE06's shift. Tauc's line is fitted where α is 30,000 to 200,000 per cm, and no gap is given where it ends well below the cells' lowest transitions. The index is at 633 nm, from ε∞ in a finite field, with that spectrum's dispersion.", "check_against_measurements": {"summary": "Against measurements on dense films and bulk glasses of oxides and oxynitrides, this method's mean error, and its root-mean-square error in a change, were: density 1% low and 5% (45 cases); Young's modulus 18% low and 21% (29 cases); index 1% high and 3% (34 cases); dielectric constant κ 3% low and 37% (76 cases); Tauc gap 13% low and 23% (31 cases, and 1 with no value). Over amorphous materials of all sorts, they were 1% high and 2% for 50 bond lengths, and 1% high and 13% for 53 coordination numbers. No formation energy or thermal conductivity was compared.", "properties": {"density": {"bar": "met", "least_change_taken_as_resolved": "12%"}, "Young's modulus": {"bar": "missed, with an error in a change of 21% (23% among films), against a bar of 11% and 64% for predicting no change", "least_change_taken_as_resolved": "26%"}, "refractive index": {"bar": "missed, with an error in a change of 4.1% among films, against a bar of 3.5% and 19% for predicting no change", "least_change_taken_as_resolved": "7%"}, "dielectric constant κ": {"bar": "missed, with an error in a change of 37% (45% among films), against a bar of 15% and 90% for predicting no change", "least_change_taken_as_resolved": "45%"}, "Tauc gap": {"bar": "missed, with an error in a change of 23%, against a bar of 9% and 39% for predicting no change", "least_change_taken_as_resolved": "26%"}, "mean bond length": {"bar": "missed, with an error in a change of 2.7% among films, against a bar of 2% and 22% for predicting no change", "least_change_taken_as_resolved": "4%"}, "mean coordination number": {"bar": "missed, with an error in a change of 13% (15% among films), against a bar of 10% and 69% for predicting no change", "least_change_taken_as_resolved": "17%"}}}, "atoms_in_the_cell": {"Mg": 5, "O": 63, "Si": 26, "Y": 4}, "density_g_per_cm3": 2.728, "youngs_modulus_gpa": 78.591, "mean_coordination": 4.343, "mean_bond_length_angstrom": 1.793, "formation_energy_ev_per_atom": -3.06, "static_dielectric_constant": 5.591, "refractive_index": 1.562, "tauc_gap_ev": 6.427, "bulk_modulus_gpa": 44.85, "shear_modulus_gpa": 32.531, "electronic_dielectric_constant": 2.407, "hse06_gap_between_levels_at_gamma_ev": 5.177, "failures": [], "structure_from_the_learned_potential": {"cubic_cell_side_angstrom": 11.07, "positions_angstrom": {"Mg": [[10.412, 9.946, 9.704], [8.011, 1.242, 2.277], [7.108, 8.927, 9.911], [3.925, 4.521, 5.831], [10.62, 1.259, 3.972]], "O": [[8.958, 8.715, 10.465], [3.758, 0.838, 9.071], [1.83, 6.764, 7.186], [7.519, 6.789, 4.09], [4.033, 6.648, 1.106], [8.74, 4.462, 5.127], [10.723, 3.604, 3.608], [2.048, 8.099, 9.384], [2.151, 5.002, 5.145], [10.073, 6.306, 0.142], [8.66, 1.467, 4.14], [8.62, 6.579, 6.714], [5.364, 8.061, 3.701], [6.72, 10.955, 2.084], [10.612, 8.551, 1.326], [6.107, 7.498, 6.095], [3.042, 8.764, 4.426], [1.677, 0.452, 7.393], [3.172, 4.508, 2.367], [4.917, 5.357, 10.14], [9.378, 8.745, 3.681], [10.793, 2.184, 7.24], [8.198, 3.977, 10.996], [5.267, 5.424, 4.53], [4.826, 0.661, 0.401], [4.232, 9.968, 2.288], [10.865, 8.328, 8.204], [6.023, 10.516, 9.223], [8.176, 1.917, 6.803], [0.873, 9.397, 3.309], [8.447, 4.455, 2.507], [4.206, 4.959, 7.595], [3.598, 9.715, 7.701], [9.103, 4.134, 7.725], [3.933, 2.791, 4.775], [1.214, 1.787, 5.115], [10.889, 5.39, 6.28], [10.048, 10.978, 2.368], [6.566, 5.973, 8.226], [0.856, 7.392, 4.955], [6.729, 2.765, 1.822], [9.176, 2.2, 9.367], [4.219, 0.886, 6.489], [4.611, 1.333, 3.045], [9.949, 6.189, 3.517], [10.678, 11.057, 5.642], [2.048, 6.995, 2.684], [0.2, 0.06, 11.012], [10.836, 3.859, 10.714], [0.816, 1.624, 2.242], [6.252, 1.746, 5.042], [0.573, 5.911, 9.232], [8.34, 7.386, 1.698], [6.256, 7.539, 10.919], [9.538, 10.771, 8.258], [9.552, 1.904, 0.901], [6.191, 5.211, 1.35], [1.557, 5.549, 0.588], [7.6, 10.662, 5.866], [4.918, 10.527, 4.759], [3.915, 9.554, 10.293], [7.436, 8.555, 7.911], [4.514, 7.487, 8.574]], "Si": [[2.709, 5.924, 1.664], [8.776, 7.276, 3.246], [7.199, 7.083, 7.29], [7.745, 1.166, 5.432], [9.332, 5.116, 6.488], [9.435, 7.726, 0.544], [5.183, 0.192, 1.927], [7.43, 4.13, 1.319], [0.249, 5.411, 10.719], [9.514, 4.616, 3.698], [4.961, 5.868, 8.606], [1.204, 6.082, 5.86], [3.237, 0.293, 7.64], [10.904, 0.89, 1.209], [4.387, 9.339, 3.753], [9.467, 2.998, 10.716], [5.413, 6.305, 0.308], [4.702, 1.242, 4.84], [9.31, 2.497, 7.784], [3.499, 8.653, 9.025], [5.991, 6.865, 4.562], [0.545, 1.073, 6.399], [1.714, 8.102, 3.803], [4.688, 10.978, 10.053], [10.477, 9.426, 2.666], [0.974, 7.283, 8.466]], "Y": [[5.116, 3.678, 3.034], [5.907, 9.923, 6.956], [9.533, 9.512, 6.769], [1.757, 3.227, 3.643]]}}, "structure_relaxed_by_dft": {"cubic_cell_side_angstrom": 11.048, "positions_angstrom": {"Mg": [[10.398, 9.936, 9.661], [7.997, 1.225, 2.269], [7.108, 8.927, 9.897], [3.913, 4.51, 5.825], [10.597, 1.293, 3.954]], "O": [[8.954, 8.727, 10.454], [3.73, 0.843, 9.053], [1.842, 6.761, 7.163], [7.518, 6.77, 4.098], [4.024, 6.663, 1.101], [8.719, 4.444, 5.124], [10.706, 3.576, 3.612], [2.033, 8.09, 9.373], [2.15, 4.999, 5.119], [10.051, 6.301, 0.13], [8.641, 1.471, 4.124], [8.61, 6.565, 6.71], [5.358, 8.035, 3.677], [6.7, 10.92, 2.088], [10.601, 8.525, 1.35], [6.101, 7.496, 6.088], [3.045, 8.736, 4.437], [1.654, 0.422, 7.374], [3.178, 4.512, 2.367], [4.911, 5.35, 10.135], [9.369, 8.733, 3.7], [10.768, 2.179, 7.207], [8.167, 3.964, 10.962], [5.26, 5.411, 4.535], [4.816, 0.676, 0.4], [4.204, 9.946, 2.278], [10.833, 8.305, 8.175], [6.006, 10.504, 9.195], [8.145, 1.914, 6.786], [0.886, 9.404, 3.312], [8.438, 4.437, 2.496], [4.181, 4.931, 7.595], [3.588, 9.691, 7.69], [9.087, 4.114, 7.727], [3.921, 2.789, 4.767], [1.222, 1.775, 5.101], [10.87, 5.376, 6.276], [10.025, 10.962, 2.355], [6.55, 5.949, 8.208], [0.839, 7.385, 4.947], [6.716, 2.752, 1.826], [9.157, 2.169, 9.354], [4.196, 0.88, 6.47], [4.586, 1.329, 3.038], [9.941, 6.167, 3.51], [10.641, 11.03, 5.598], [2.04, 6.992, 2.683], [0.199, 0.057, 10.973], [10.809, 3.851, 10.689], [0.826, 1.62, 2.228], [6.234, 1.744, 5.023], [0.585, 5.89, 9.201], [8.324, 7.379, 1.703], [6.259, 7.535, 10.895], [9.539, 10.772, 8.207], [9.534, 1.902, 0.904], [6.182, 5.21, 1.357], [1.553, 5.544, 0.589], [7.58, 10.632, 5.845], [4.914, 10.5, 4.748], [3.905, 9.543, 10.28], [7.42, 8.542, 7.912], [4.505, 7.469, 8.559]], "Si": [[2.707, 5.925, 1.663], [8.769, 7.264, 3.248], [7.19, 7.069, 7.287], [7.724, 1.162, 5.413], [9.314, 5.097, 6.488], [9.421, 7.72, 0.549], [5.163, 0.19, 1.923], [7.411, 4.12, 1.313], [0.251, 5.402, 10.691], [9.499, 4.595, 3.694], [4.946, 5.846, 8.597], [1.201, 6.072, 5.844], [3.218, 0.29, 7.621], [10.889, 0.887, 1.197], [4.381, 9.313, 3.742], [9.441, 2.989, 10.692], [5.41, 6.308, 0.318], [4.684, 1.235, 4.828], [9.286, 2.472, 7.771], [3.49, 8.632, 9.017], [5.986, 6.851, 4.557], [0.534, 1.054, 6.374], [1.71, 8.097, 3.804], [4.675, 10.97, 10.032], [10.463, 9.418, 2.678], [0.972, 7.268, 8.44]], "Y": [[5.117, 3.668, 3.042], [5.888, 9.893, 6.937], [9.51, 9.488, 6.733], [1.772, 3.212, 3.629]]}}, "run_times": ["melt and quench on the learned potential PET-MAD-S 1.6 (with VASP's single points, to correct its pressure), 6 runs (98 to 103 atoms): 7,668 to 8,229 s each on 4 vCPUs (AMD EPYC).", "r²SCAN+rVV10 relaxation in VASP, 6 runs (98 to 103 atoms): 301 to 908 s each on 16 vCPUs (AMD EPYC, Intel Xeon).", "r²SCAN response to a field in VASP, 4 runs (98 to 100 atoms): 1,310 to 2,576 s each on 16 vCPUs (AMD EPYC).", "r²SCAN response to a field in VASP (again, by damped steps, as the Born charges had missed their sum rule) (98 atoms): 2,973 s on 16 vCPUs (AMD EPYC).", "r²SCAN+rVV10 force constants in VASP, 4 runs (98 to 100 atoms): 659 to 841 s each on 16 vCPUs (AMD EPYC).", "r²SCAN+rVV10 elastic constants in VASP, 6 runs (98 to 103 atoms): 738 to 1,016 s each on 16 vCPUs (AMD EPYC, Intel Xeon).", "HSE06 levels in VASP, 4 runs (98 to 100 atoms): 100 to 191 s each on 16 vCPUs (AMD EPYC, Intel Xeon).", "r²SCAN optical spectrum in VASP, 4 runs (98 to 100 atoms): 357 to 880 s each on 16 vCPUs (AMD EPYC, Intel Xeon)."]}